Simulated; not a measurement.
{"formula": "SrO", "space_group": "Fm-3m", "property": "the elastic constants, and the bulk, shear and Young's moduli", "method": {"name": "small strains, starting from the crystal as relaxed in MS2", "program": "VASP 6.6.1", "run_in": "MS2", "as_run": ["VASP strained the relaxed crystal, in MS2."], "in_general": "The cell is strained slightly along each independent direction, its atoms are relaxed, and the elastic constants are read from the stresses, in the ground state's own method and magnetic order. The moduli are Hill's means for a dense polycrystal at 0 K. They say how a perfect crystal gives at first, and nothing of when it yields or breaks. Our DFT code, VASP or ABINIT gives the forces and stresses, and our own scripts fit the constants to them. Outside our DFT code they also relax the atoms, and they correct VASP's stress for its cutoff."}, "notes": ["VASP strained the relaxed crystal, in MS2."], "structure": {"cell": {"a": 5.156}, "sites": [["Sr", "4a", 0, 0, 0], ["O", "4b", 0.5, 0.5, 0.5]], "relaxed_in": "MS2", "starting_structure": "a measured one from the Crystallography Open Database"}, "values": {"bulk_modulus_in_GPa": 94, "shear_modulus_in_GPa": 61, "Young's_modulus_in_GPa": 150}, "notes_on_the_results": {"notes": ["Elastic constants in GPa (atoms relaxed under strains of about 1%): C₁₁ = 186, C₁₂ = 47.6, C₄₄ = 55.8.", "A polycrystal, by Hill's mean: bulk modulus 93.9 GPa, shear modulus 60.9 GPa, Young's modulus 150 GPa, Poisson's ratio 0.23."]}, "run_times": {"this_calculation": ["The learned potential PET-OMat, finite-difference Hessian to precondition DFT's relaxation, 2 runs (2 atoms): 1 s each on 4 vCPUs (AMD EPYC).", "VASP, MS2 relaxation in a fixed cell for the elastic constants, 2 runs (2 atoms, 8×8×8 k-mesh, 1 step): 33 to 38 s each on 4 vCPUs (AMD EPYC).", "Together these used 4.9 vCPU-minutes."]}}